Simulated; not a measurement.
{"formula": "YNiGa", "space_group": "Pnma", "property": "surface energy and work function", "of": {"face": "(1 0 0)", "terminations": ["Ga, with Ni at 0.14 Å beneath it as cut", "Y, with Y at 0.23 Å beneath it as cut"]}, "method": {"name": "r²SCAN on a slab", "program": "dft", "known_error": "In our r²SCAN tests, work functions were 0.2 eV too low on average and up to 0.7 (37 faces of 16 crystals), and five elements' mean surface energies within 21% of measurement; compounds' are untested."}, "notes": ["The slab has no spin, so any moment that Ni would take up at the face is left out.", "The surface stress is rough: in our test on one face of a metal, it went from 0.8 to 1.9 N/m with the mesh and the thickness.", "The cut breaks 19.4 Y–Ga (2.99 to 3.11 Å), 19.4 Y–Ni (2.85 to 3.19 Å), 6.5 Ni–Ga (2.65 Å) and 6.5 Y–Y (3.53 Å) bonds per nm², for the two new faces together.", "The slab's two sides differ, so its energy and stress are their means, and any pair of numbers is in the order of the terminations.", "The slab is bare and stoichiometric. A learned potential (PET-OMat) chose its cut and starting positions, from which r²SCAN relaxed it, with its middle held. A reconstruction may have been missed, and no other thickness was tried."], "caution": "The crystal's structure or ground state is in some doubt; see the notes after the results.", "structure": {"cell": {"a": 6.901, "b": 4.292, "c": 7.221}, "sites": [["Y", "4c", 0.0163, 0.25, 0.199], ["Ni", "4c", 0.298, 0.25, 0.9108], ["Ga", "4c", 0.182, 0.25, 0.582]], "relaxed_in": "r²SCAN", "starting_structure": "a calculated one from the Materials Project", "slab": {"atoms": 24, "thickness_A": 13.8, "surface_cell": {"a": 4.29, "b": 7.22, "gamma": 90.0}}}, "values": {"mean_surface_energy_J_per_m2": 1.52, "work_function_eV": [4.43, 3.06], "mean_tensile_surface_stress_averaged_over_directions_N_per_m": 1.0, "outer_atoms_move_out_from_slab_middle_A": [{"Ga": -0.14}, {"Y": -0.18}]}, "ground_state": {"method": "r²SCAN", "program": "dft", "energy_above_hull_meV_per_atom": 0, "magnetic_order": "none"}, "notes_on_the_results": {"notes": ["Another cut of this face gives 1.52 J/m², as the mean of its two sides.", "The remaining notes are on the crystal's structure and ground state.", "Learned potentials relaxed some other structures of this formula and put them higher, and DFT didn't calculate them, so one may still be lower."]}, "run_times": {"this_property": ["The learned potential PET-OMat, first guess at the structure, which DFT may not use (12 atoms): 9 s on 4 vCPUs (AMD EPYC).", "The learned potential PET-OMat, screening and relaxations of candidate slabs, 3 runs (at most 112 atoms): from 36 s (1 face) to 3.2 min (13 faces) on 16 vCPUs, summing to 4.4 min.", "r²SCAN relaxation in a fixed cell (36 atoms, 36 k-points, cell with vacuum, 6 steps): 5 s on one H100 GPU.", "r²SCAN single point, 3 runs: from 53 s (12 atoms, 1,040 k-points) to 94 s (36 atoms, 78 k-points, cell with vacuum) on 4 vCPUs, summing to 3.5 min.", "r²SCAN relaxation in a fixed cell, 3 runs (cell with vacuum): from 66 s (24 atoms, 45 k-points, 4 steps) to 3.3 min (48 atoms, 27 k-points, 5 steps) on 16 vCPUs (Intel Xeon), summing to 5.6 min.", "r²SCAN single point, 5 runs: from 16 s (12 atoms, 936 k-points) to 2.7 min (48 atoms, 52 k-points, cell with vacuum) on 16 vCPUs (Intel Xeon), summing to 5.7 min.", "Together these used 4.4 vCPU-hours and 5 s of an H100.", "These runs were for 4 cuts of its faces together."]}}